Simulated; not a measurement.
{"formula": "K2FeF5", "space_group": "Pnma", "property": "lattice thermal conductivity", "of": {"temperature_K": 600}, "method": {"name": "the phonons' Boltzmann equation with three-phonon, four-phonon and isotope scattering but none by spins, and wave-like tunnelling between branches, on forces from r²SCAN+U", "program": "The DFT code, phono3py 4.13 and FourPhonon 1.3, with our own scripts for the force constants", "known_error": "In our tests near 300 K, some in PBEsol, crystals that were too anharmonic for this method or had imaginary modes came out at 0.3 to 4 times the measured value."}, "notes": ["The forces are those of the antiferromagnetic state that was calculated, at 0 K. Heat that the spins carry is left out, and so is their scattering of phonons. That scattering would lower the lattice's part, above all where the spins are disordered. In our test at 300 K, MnF₂, MnO and MnTe, and NiO and Fe₂O₃ with a U, came out at 0.7 to 1.4 times their measured conductivities, but Cr₂O₃ at 3.4 times.", "An element's sites are numbered in the order in which the structure lists them.", "Wavevectors q are in the reciprocal axes of the conventional cell.", "The remaining notes are on the crystal's structure and ground state.", "In our tests on five chlorides and bromides, the gap in r²SCAN with a U was up to 1.5 eV too narrow. We have tested no fluoride, whose gap may be several eV too narrow.", "r²SCAN+U can choose the wrong magnetic order, or give one to a crystal that really has none."], "caution": "Some of these results are doubtful; see the notes after them.", "structure": {"cell": {"a": 7.326, "b": 5.662, "c": 11.519}, "sites": [["K", "4c", 0.0171, 0.25, 0.223], ["K", "4c", 0.3417, 0.25, 0.9152], ["Fe", "4c", 0.3279, 0.25, 0.5632], ["F", "4a", 0, 0, 0], ["F", "4c", 0.2197, 0.25, 0.4098], ["F", "4c", 0.4761, 0.25, 0.6981], ["F", "8d", 0.1743, 0.0031, 0.6151]], "relaxed_in": "r²SCAN+U (U = 2.5 eV on Fe)", "starting_structure": "a measured one from the Crystallography Open Database"}, "values": {"conductivity_W_per_m_K": null}, "ground_state": {"method": "r²SCAN+U", "program": "dft", "energy_above_hull_meV_per_atom": 0, "magnetic_order": "antiferromagnetic"}, "notes_on_the_results": {"notes": ["The conductivity isn't settled, since in displacements as large as thermal motion's at 600 K the cubic forces are 33.9% of the harmonic ones, and we trust force constants of the lattice at rest only up to 30%. The fitted force constants give no imaginary phonon.", "Its phonons' widths are on average 30.9% of their frequencies, counting none as over 100%, where we trust this perturbation theory only up to 8%. Without four-phonon scattering, whose calculated rates are unsure once they are so high, the mean width would be 14.2%. The solution itself came to 0.62 W/(m K), as a mean over directions. That and the figures below may be far off, and count as no values. In our tests, crystals that were too anharmonic mostly came out at 0.4 to 0.9 times their measured conductivities, but CuI at 4 times. The force constants were fitted to the forces in 46 randomly displaced supercells, with Born charges found by perturbation theory with PBEsol+U, on the crystal as relaxed in that, with a U of 3.5 eV on Fe.", "By direction, the solution came to 0.57 W/(m K) along a, 0.69 along b and 0.60 along c.", "The heat capacity is 2.68 MJ/(m³ K). In displacements as large as classical thermal motion's, the cubic forces are 34% of the harmonic ones. The strongest bonds set that figure, which says little of a loosely held atom. Over all the modes, most of which carry little heat, the phonons' widths are on average 30.9% of their frequencies, and would be 14.2% without four-phonon scattering. Four-phonon collisions make 39% of the scattering of those that carry the heat.", "Half of the heat is carried by phonons below 45 cm⁻¹, and nine tenths below 301, in a spectrum that reaches 576 and whose widest gap runs from 304 to 383. Half is carried by free paths of over 0.82 nm, in modes that hold 0.63% of the heat capacity. Half is carried by phonons that are faster than 2.2 km/s, and half by those that live longer than 0.37 ps. These medians follow whichever modes still carry the heat, so more scattering can raise them.", "By frequency, in steps of 100 cm⁻¹ from zero, the shares of the heat are 71, 9, 10, 0, 4 and 6%. By branch, counted from the lowest at each wavevector, the first 6 carry 23, 24, 9, 2, 2 and 1%, and the other 90 together 39%.", "These are the 8 modes with the largest shares of the heat on this mesh of 147 wavevectors, each with its number of equivalent wavevectors, its frequency, speed and lifetime, and their joint share: branch 3 at q = (0, 1/7, 0), ×2, 42 cm⁻¹, 4.8 km/s, 1.4 ps, 6.0%; branch 1 at q = (0, 1/7, 0), ×2, 21 cm⁻¹, 2.5 km/s, 2.8 ps, 3.5%; branch 2 at q = (1/7, 1/7, 0), ×4, 28 cm⁻¹, 2.5 km/s, 1.7 ps, 3.4%; branch 1 at q = (1/7, 0, 0), ×2, 16 cm⁻¹, 2.5 km/s, 3.7 ps, 3.0%; branch 1 at q = (1/7, 1/7, 1/3), ×8, 36 cm⁻¹, 2.3 km/s, 0.94 ps, 2.9%; branch 2 at q = (0, 1/7, 0), ×2, 23 cm⁻¹, 2.7 km/s, 2.1 ps, 2.9%; branch 1 at q = (1/7, 1/7, 0), ×4, 27 cm⁻¹, 2.5 km/s, 1.4 ps, 2.8%; branch 2 at q = (0, 0, 1/3), ×2, 25 cm⁻¹, 2.5 km/s, 1.9 ps, 2.7%. The modes nearest Γ also stand for the longer waves that the mesh misses, so their shares, and those of the lowest frequencies, depend on the mesh. The four-phonon rates are sampled at random, so the lifetime and share of a mode that is scattered mostly that way can be far off.", "It would be 20% higher without four-phonon scattering, the same with one isotope of each element, and the same by relaxation times, which treat every collision as resisting the flow. Tunnelling between modes gives 81% of it, or 0.50 W/(m K), which is left out of the shares of the heat above. Our own correction for the longest sound waves, which phono3py's mesh samples poorly, gives 3% of the conductivity. In grains of 100 nm, whose walls scatter every phonon, it is 0.62 W/(m K), or 100% as much. That includes 0.50 W/(m K) of tunnelling, which was calculated again with the walls' scattering added to the modes' widths. Of the heat in those grains, tunnelling aside, half is carried below 46 cm⁻¹ and nine tenths below 436, and the lowest three branches carry 55%. With tunnelling, the conductivity within such a grain is 0.57 W/(m K) along a, 0.68 along b and 0.59 along c. Tunnelling isn't calculated again for the mean values without four-phonon scattering and with one isotope of each element, but is held at 0.50 W/(m K).", "By the fitted force constants, the lowest optical mode at Γ is 38 cm⁻¹, with 89% of its kinetic energy on F (45% on F1 and 27% on F4); and the lowest mode of the waves that double the cell, at q = (0, 0, 1/2), is 35 cm⁻¹, moving the atoms mostly along a, with 42% of its kinetic energy on F (19% on F4 and 11% on F3), 33% on K (22% on K2 and 11% on K1) and 26% on Fe. Under 40 cm⁻¹ the fit can be off by tens of cm⁻¹, and can hide a weak instability. A mode can be low because its atoms are heavy, so these shares needn't show which atom is held most loosely.", "At 600 K its phonons are strongly damped. Heat then also shifts their frequencies, which is left out, and can change the value by a third or more.", "A separate calculation of its harmonic spectrum, by frozen waves, found no imaginary mode at its own wavevectors."]}, "run_times": {"this_property": ["Drawing of randomly displaced supercells: 3 s on 4 vCPUs (Intel Xeon).", "r²SCAN+U single point, 50 runs (spin-polarised): from 15 s (96 atoms, 2 k-points) to 1.8 min (160 atoms, 6 k-points) on 16 vCPUs, summing to 35 min.", "PBEsol+U single point (32 atoms, 24 k-points, spin-polarised): 42 s on 4 vCPUs (AMD EPYC).", "PBEsol+U single point (32 atoms, 80 k-points, spin-polarised): 41 s on 16 vCPUs (AMD EPYC).", "PBEsol+U relaxation (32 atoms, 24 k-points, spin-polarised, 5 steps): 19 s on 16 vCPUs (AMD EPYC).", "PBEsol+U single point with band energies, 2 runs (32 atoms, 80 k-points, spin-polarised): 64 s (bands at 59 k-points) and 73 s (bands at 60 k-points) on 16 vCPUs (AMD EPYC).", "PBEsol+U DFPT permittivity and Born charges with their ground state (32 atoms, 24 k-points, further k-points of its own for the field's response, spin-polarised): 65 s on 16 vCPUs (AMD EPYC).", "phono3py and FourPhonon, phonon Boltzmann transport with three-phonon scattering and randomly sampled four-phonon processes, after a fit of force constants to given forces (32 atoms, 147 three-phonon q-points): 5.0 min on 16 vCPUs (Intel Xeon).", "Together these used 12 vCPU-hours."]}}